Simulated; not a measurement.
{"conductor": "TaC (rock salt)", "boundary": "Σ3 (110)/(114)[1-10] asymmetric tilt boundary", "disorientation_deg": 60.0, "series": ["The resistance of grain boundaries in TaC (rock salt): the misorientation of the (111) twin, on other planes through [1-10]", "The resistance of the Σ3 (110)/(114)[1-10] asymmetric tilt boundary in cubic conductors"], "method": "Landauer transmission at zero bias between two semi-infinite perfect crystals, from plane-wave PAW DFT in our DFT code, in r²SCAN, PBEsol, LAK (the meta-GGA of Lebeda, Aschebrock and Kümmel) and PBEsol+SOC (with spin–orbit coupling), all on one structure. The junction's potential comes from a slab of 198 atoms, with about 15 Å or more of each crystal, k-points that span 57 Å or more, Fermi–Dirac occupations at 300 K and no search for lower electronic states. Each crystal's potential comes from a bulk run of its own. The plane waves fade out smoothly around 390 eV in r²SCAN, 390 eV in PBEsol, 570 eV in LAK and 390 eV in PBEsol+SOC. The conductance per area, G, is averaged over the electrons' energies at 300 K, with the atoms at rest, and is summed over 342 inequivalent k-points in r²SCAN, which the program refined. With G₁ and G₂ the perfect crystals' ballistic conductances, the specific resistance is 1/G − (1/G₁ + 1/G₂)/2, a formula that takes the arriving electrons' directions to be randomised. 1 fΩ m² is 10⁻¹⁵ Ω m². In r²SCAN, PBEsol, LAK and PBEsol+SOC we left out the program's second self-consistent run, at 300 K and on refined k-points.", "structure_found_by": "The clean boundary is flat, ordered and at 0 K. 3,827 trials on interatomic potentials, ranked by the learned potential PET-MAD, proposed its forms, at the crystal's own composition. r²SCAN relaxed the best in a periodic bicrystal, whose boundaries are about 15 Å apart, and this is the lowest that ended soundly, or the simplest that ties with it. It was then set between two perfect crystals at r²SCAN's lattice, which were held at the offset of that bicrystal's grains, and r²SCAN relaxed the 21 Å between them again, in a slab with about 7 Å or more of each.", "tests": "On 15 ordered grain boundaries in 11 conductors, 25 Å of each crystal in the slab changed the resistance by at most 0.5%. Relaxing a region about 10 Å thicker around each of those boundaries changed its resistance by at most 2%. As a second code, SIESTA with TBtrans repeated 200 of our smaller ordered boundaries in PBEsol, on the same structures and by the same formula. Of those, 95 had a guest, and 183 were drawn at random. It gave no result on 2 more. Our DFT code's whole resistance differed from SIESTA's by a median 1.3%, and by at most 20%.", "lab_check": "We found no usable measurement of the resistance of a boundary or fault in such a compound. On elemental metals' clean boundaries this method missed its lab check, as in earlier studies, since real polycrystals resisted up to several times as much.", "doubts": ["Some of these results are doubtful; see the notes after them."], "results": {"r²SCAN": {"specific_resistance_fOhm_m2": 1.63, "conductance_per_fOhm_m2": 0.3875, "perfect_crystal's_ballistic_conductance_per_fOhm_m2": {"lower grain": 1.08, "upper grain": 1.04}, "percent_of_channels_reflected": {"lower grain": 64.0, "upper grain": 62.6}, "percent_that_must_reflect_for_want_of_a_channel_at_the_same_wavevector_of_this_cell": {"lower grain": 19.0, "upper grain": 16.0}, "program's_estimate_of_the_k_sum's_error_in_the_conductance_percent": 0.6}, "PBEsol": {"specific_resistance_fOhm_m2": 1.58, "conductance_per_fOhm_m2": 0.3947, "perfect_crystal's_ballistic_conductance_per_fOhm_m2": {"lower grain": 1.07, "upper grain": 1.03}, "percent_of_channels_reflected": {"lower grain": 63.2, "upper grain": 61.9}, "percent_that_must_reflect_for_want_of_a_channel_at_the_same_wavevector_of_this_cell": {"lower grain": 19.0, "upper grain": 16.0}, "program's_estimate_of_the_k_sum's_error_in_the_conductance_percent": 0.6}, "LAK": {"specific_resistance_fOhm_m2": 1.64, "conductance_per_fOhm_m2": 0.3876, "perfect_crystal's_ballistic_conductance_per_fOhm_m2": {"lower grain": 1.08, "upper grain": 1.04}, "percent_of_channels_reflected": {"lower grain": 64.1, "upper grain": 62.7}, "percent_that_must_reflect_for_want_of_a_channel_at_the_same_wavevector_of_this_cell": {"lower grain": 19.0, "upper grain": 16.0}, "program's_estimate_of_the_k_sum's_error_in_the_conductance_percent": 0.6}, "PBEsol+SOC": {"specific_resistance_fOhm_m2": 1.59, "conductance_per_fOhm_m2": 0.3935, "perfect_crystal's_ballistic_conductance_per_fOhm_m2": {"lower grain": 1.07, "upper grain": 1.03}, "percent_of_channels_reflected": {"lower grain": 63.2, "upper grain": 61.8}, "percent_that_must_reflect_for_want_of_a_channel_at_the_same_wavevector_of_this_cell": {"lower grain": 20.0, "upper grain": 16.0}, "program's_estimate_of_the_k_sum's_error_in_the_conductance_percent": 0.6}}, "range_across_methods_as_percent_of_their_mean": 3.2, "resistivity_that_one_such_boundary_across_a_line_every_10_nm_would_add_uOhm_cm": {"r²SCAN": 16.3, "PBEsol": 15.8, "LAK": 16.4, "PBEsol+SOC": 15.9}, "copper_calculated_likewise": {"boundary": "Σ5 (210)[001] symmetric tilt boundary", "specific_resistance_fOhm_m2": {"r²SCAN": 0.142, "PBEsol": 0.14, "LAK": 0.146}, "this_boundary's_over_that": {"r²SCAN": 11, "PBEsol": 11, "LAK": 11}}, "the_boundary": {"about": "In r²SCAN, for the clean boundary in the periodic bicrystal. A bond joins unlike atoms within 2.79 Å. An atom is disturbed if its neighbours lie, as a root mean square, over a tenth of the shortest bond from their places in either grain.", "lattice_constants_A": [4.462, 4.462, 4.462], "energy_J_m2": 1.518, "excess_volume_A3_per_A2": 0.1, "repeat's_area_A2": 42.2, "the_boundary's_plane_is": "no mirror or glide plane", "disturbed_atoms_per_nm2": 49.7, "net_bonds_missing_per_nm2": 4.7, "shortest_distances_A": {"bicrystal": {"C–C": 1.54, "C–Ta": 2.06, "Ta–Ta": 2.6}, "bulk": {"C–C": 3.16, "C–Ta": 2.23, "Ta–Ta": 3.16}}}, "its_electrons": {"method": "r²SCAN", "percent_reflected_at_0.15_eV_below_the_Fermi_level_at_it_and_0.15_eV_above": [63, 63, 62], "least_and_most_Bader_charge_e": {"between_the_crystals": {"C": [-2.04, -1.36], "Ta": [1.55, 2.09]}, "in_the_lower_crystal": {"C": -2.01, "Ta": 2.01}}}, "structure": {"repeat_in_the_plane_A": [[3.155, 0.0, 0.0], [0.0, 13.3856, 0.0]], "lower_crystal": {"fills_the_heights_below_A": 4.37, "vectors_A": [[-3.155, 0.0, 0.0], [0.0, -4.4619, 0.0], [1.5775, 2.2309, 1.5775]], "atoms_A": [["Ta", 2.366, 3.346, 3.581], ["C", 2.366, 1.115, 6.736]]}, "atoms_between_A": [["C", 0.789, 12.262, 5.149], ["C", 0.789, 7.807, 5.158], ["C", 0.789, 3.359, 5.162], ["Ta", 0.789, 5.599, 5.188], ["Ta", 0.789, 1.117, 5.19], ["Ta", 0.789, 10.016, 5.182], ["C", 2.366, 1.119, 6.756], ["C", 2.366, 10.057, 6.721], ["C", 2.366, 5.557, 6.739], ["Ta", 2.366, 7.799, 6.74], ["Ta", 2.366, 3.316, 6.733], ["Ta", 2.366, 12.312, 6.717], ["C", 0.789, 12.264, 8.29], ["Ta", 0.789, 10.006, 8.277], ["C", 0.789, 7.799, 8.312], ["Ta", 0.789, 5.593, 8.304], ["Ta", 0.789, 1.135, 8.319], ["C", 0.789, 3.359, 8.352], ["C", 2.366, 10.028, 9.842], ["Ta", 2.366, 7.799, 9.867], ["Ta", 2.366, 12.295, 9.871], ["C", 2.366, 5.575, 9.919], ["Ta", 2.366, 3.336, 9.947], ["C", 2.366, 1.114, 9.945], ["C", 0.789, 12.263, 11.375], ["Ta", 0.789, 9.982, 11.415], ["C", 0.789, 7.786, 11.483], ["C", 0.789, 3.403, 11.467], ["Ta", 0.789, 5.592, 11.515], ["Ta", 0.789, 1.148, 11.57], ["Ta", 2.366, 12.021, 12.81], ["C", 2.366, 9.961, 13.034], ["C", 2.366, 5.65, 13.068], ["Ta", 2.366, 7.851, 13.105], ["Ta", 2.366, 3.428, 13.11], ["C", 0.789, 1.988, 13.688], ["Ta", 2.366, 0.717, 14.37], ["C", 0.789, 12.411, 14.497], ["Ta", 0.789, 10.144, 14.588], ["C", 0.789, 7.893, 14.667], ["Ta", 0.789, 5.625, 14.704], ["C", 2.366, 4.148, 15.29], ["Ta", 0.789, 2.724, 15.854], ["C", 2.366, 10.254, 16.209], ["Ta", 2.366, 7.841, 16.301], ["C", 2.366, 1.205, 16.371], ["Ta", 0.789, 13.051, 16.76], ["C", 0.789, 6.333, 16.862], ["C", 2.366, 11.45, 17.159], ["Ta", 2.366, 4.893, 17.393], ["Ta", 0.789, 9.965, 17.807], ["C", 0.789, 3.377, 17.925], ["Ta", 2.366, 1.811, 18.408], ["C", 2.366, 8.523, 18.447], ["C", 0.789, 0.324, 18.908], ["Ta", 0.789, 7.064, 18.955], ["Ta", 2.366, 12.221, 19.39], ["C", 2.366, 5.57, 19.474], ["C", 0.789, 10.745, 19.931], ["Ta", 0.789, 4.075, 20.018], ["C", 2.366, 2.572, 20.517], ["Ta", 2.366, 9.28, 20.526], ["Ta", 0.789, 1.08, 21.036], ["C", 0.789, 7.786, 21.041], ["C", 2.366, 12.962, 21.501], ["Ta", 2.366, 6.284, 21.575], ["C", 0.789, 4.803, 22.103], ["Ta", 0.789, 11.502, 22.09], ["C", 2.366, 10.01, 22.598], ["Ta", 2.366, 3.319, 22.622], ["C", 0.789, 1.815, 23.12], ["Ta", 0.789, 8.523, 23.143], ["C", 2.366, 7.034, 23.67], ["Ta", 2.366, 0.328, 23.648], ["C", 0.789, 12.235, 24.185], ["Ta", 0.789, 5.541, 24.18], ["C", 2.366, 4.055, 24.734], ["Ta", 2.366, 10.741, 24.686], ["C", 0.789, 9.264, 25.251], ["Ta", 0.789, 2.548, 25.197]], "upper_crystal": {"fills_the_heights_above_A": 25.501, "vectors_A": [[3.155, 0.0, 0.0], [0.0, 13.3856, 0.0], [-1.5775, 5.2055, 0.5258]], "atoms_A": [["Ta", 3.944, 7.025, 18.928], ["C", 3.944, 4.795, 22.083]]}}, "notes_on_the_results": {"doubts": ["In the transmission's longer slab r²SCAN leaves a force of 0.43 eV/Å on a relaxed atom."]}, "run_times": ["r²SCAN relaxation between two leads, in our DFT code (130 atoms): 435 s on 32 vCPUs (AMD EPYC 9755).", "r²SCAN transmission in our DFT code (198 atoms): 120 s on one H100.", "PBEsol transmission in our DFT code (198 atoms): 125 s on one H100.", "LAK transmission in our DFT code (198 atoms): 165 s on one H100.", "PBEsol+SOC transmission in our DFT code (198 atoms): 681 s on one H100."]}